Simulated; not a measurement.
{"formula": "Au3Bi", "space_group": "P6_3/mmc", "property": "Bader charges", "method": {"name": "r²SCAN, with Bader's analysis of the density", "program": "our DFT code", "known_error": "In our tests on over 100 crystals, our DFT code's and VASP's mean charges of an element differed by 0.01 e in the median, and by about 0.3 e at most, in perchlorates, where our DFT code's match a calculation with all the electrons."}, "notes": ["A Bader charge is not an oxidation state: in a salt it's usually smaller, and in an alloy it also counts how the atoms share the space.", "Our own script averages the atoms' charges, and gives any maximum of the density on a bond between two like atoms of a non-metal or metalloid to those atoms.", "Electrons between the atoms, as in an electride, count as an atom's unless the density has a maximum there.", "The values leave out spin–orbit coupling."], "values": {"mean_charges_e": {"Au": -0.26, "Bi": 0.77}, "mean_basin_volumes_Å3": {"Au": 20.6, "Bi": 21.9}}, "structure": {"cell": {"a": 6.531, "c": 4.527}, "sites": [["Au", "6h", 0.8453, 0.6906, 0.25], ["Bi", "2c", "1/3", "2/3", 0.25]], "relaxed_in": "r²SCAN", "starting_structure": "a calculated one from the Alexandria database"}, "ground_state": {"method": "r²SCAN", "program": "our DFT code", "energy_above_hull_meV_per_atom": 80, "magnetic_order": "none"}, "notes_on_the_results": {"notes": ["The remaining notes are on the crystal's structure and ground state.", "Another structure of this formula, one from Alexandria in space group C2/m, lies 19 meV per atom below the crystal."]}, "run_times": {"this_property": ["Our DFT code, r²SCAN single point with Bader charges (8 atoms, 704 k-points): 14 s on 4 vCPUs (AMD EPYC)."]}}